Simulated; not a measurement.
{"formula": "Zr10In3Sb3", "space_group": "P-62m", "property": "orbital make-up of the electronic states", "method": {"name": "r²SCAN, with Löwdin's projections of the states", "program": "our DFT code", "known_error": "In our tests on 61 crystals, our DFT code and VASP agreed within 0.05 eV on a centre and 1 point on a share nine times in ten, but another choice of orbitals often changes a share by 10 to 60% of itself, and typically moves a centre by 0.1 eV, or by 0.3 for an early metal's d and 0.7 for a metal's p."}, "notes": ["Our DFT code projects the states on free atoms' orbitals, made orthogonal by Löwdin's method, and our own script averages over energy, so counts and shares are approximate.", "A shell's centre is the mean energy of the middle 80% of its filled states, over all its element's atoms, and its marks are the means around their 10% and 90% points. Its count includes its share of the bonds, so a formally empty shell has one too.", "Energies are from the Fermi level, and states are counted down to −17 eV. A shell may have gaps between its marks, so its centre is a mean and needn't be a level. Weight in a distant band can pull a mark far out, and the centre too.", "Densities of states are of both spins, and are converged to about 5%, except beside narrow peaks and in dips. Those at the Fermi level are averaged over about 0.1 eV, so beside a steep edge they take in its tail.", "The rest of the states lies in shells that aren't named, such as most elements' outer s, or in no orbital, as between the atoms. Most metals' empty p shells aren't projected on, so their neighbours' counts and shares take in part of that weight.", "These states are calculated without spin–orbit coupling, which would split In 5p and Sb 5p."], "values": {"filled_shells": {"Zr 4d": {"electrons_per_atom": 3.1, "centre_eV": -1.7, "lower_mark_eV": -4.9, "upper_mark_eV": -0.4}, "In 5s": {"electrons_per_atom": 1.1, "centre_eV": -6.06, "lower_mark_eV": -6.9, "upper_mark_eV": -3.3}, "In 5p": {"electrons_per_atom": 2.5, "centre_eV": -2.1, "lower_mark_eV": -5.1, "upper_mark_eV": -0.9}, "Sb 5s": {"electrons_per_atom": 1.4, "centre_eV": -10.42, "lower_mark_eV": -10.8, "upper_mark_eV": -7.9}, "Sb 5p": {"electrons_per_atom": 3.5, "centre_eV": -3.73, "lower_mark_eV": -5.3, "upper_mark_eV": -1.8}}, "states_at_the_fermi_level_per_eV_per_atom": 0.48, "mean_states_per_eV_per_atom_in_ranges_from_the_fermi_level": {"−1.5 to 0 eV": 0.9, "−0.3 to 0 eV": 0.51, "0 to 0.3 eV": 0.58, "0 to 1.5 eV": 0.7}, "shares_at_the_fermi_level_percent": {"Zr 4d": 88, "In 5p": 4, "Sb 5p": 2, "the rest": 5}, "states_at_the_fermi_level_per_eV_per_atom_of_its_element": {"Zr 4d": 0.67, "In 5s": 0.005, "In 5p": 0.094, "Sb 5s": 0.005, "Sb 5p": 0.062}}, "structure": {"cell": {"a": 8.512, "c": 5.782}, "sites": [["Zr", "3f", 0.2483, 0, 0], ["Zr", "3g", 0.753, 0, 0.5], ["Zr", "4h", "1/3", "2/3", 0.2494], ["In", "3f", 0.6093, 0, 0], ["Sb", "3g", 0.3917, 0, 0.5]], "relaxed_in": "r²SCAN", "starting_structure": "a calculated one, made by putting other elements into a structure from the Materials Project or the Crystallography Open Database and relaxing it with the learned potential PET-OMat"}, "ground_state": {"method": "r²SCAN", "program": "our DFT code", "energy_above_hull_meV_per_atom": 4, "magnetic_order": "none"}, "notes_on_the_results": {"notes": ["Within 1.5 eV of the Fermi level the density of states, per eV and atom and averaged over about 0.1 eV, is highest (1.35) at −1.00 eV. It stays above half of that from −1.93 to −0.58 eV, which reaches beyond those 1.5 eV. Within 1.5 eV of the Fermi level it is lowest (0.46) at +1.40 eV."]}, "run_times": {"this_property": ["Our DFT code, r²SCAN single point with density of states (16 atoms, 150 k-points, 972-point k-mesh for the density of states): 53 s on 16 vCPUs (AMD EPYC)."]}}